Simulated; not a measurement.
{"material": "Au₃In₂", "family": "compounds of solder joints and wire bonds", "design": {"compound": "Au3In2", "pad": "Au", "solder": "In"}, "method": "r²SCAN with PAW at 550 eV and 0.25 eV of Methfessel–Paxton smearing, on a k-mesh that stands for a block about 54 Å wide (80 Å for cells of up to eight atoms). The cell and atoms are relaxed within their starting symmetry, from a measured structure or a listed one that a learned potential may have relaxed. The elements and rivals were relaxed beforehand in the same way. Where a crystal has no moments and its bands overlap by under 0.4 eV, its gap is given too, in r²SCAN and HSE06, without spin–orbit coupling.", "check_against_measurements": {"summary": "For plain compounds the change of volume passed its check against diffraction, where differences between two missed by 1.6 percentage points (root mean square, 106 crystals), or 2.1 for those of Fe and Co (19). Differences in the heat missed calorimetry's by 11 kJ for each mole of atoms on 44 crystals, and by 9 on 8 of Fe and Co. Young's modulus was compared with measurements on 15, one of them calculated in another structure, while Fe₃Al, tried later, gave no value. The energy above rivals is unchecked.", "properties": {"change of volume": {"bar": "met", "least_change_taken_as_resolved": "2.2 percentage points"}, "heat of reaction": {"bar": "missed, with an error in a change of 11 kJ for each mole of atoms, against a bar of 8 and 27 for predicting no change", "least_change_taken_as_resolved": "11.1 kJ/mol of atoms"}, "Young's modulus": {"bar": "missed, with an error in a ratio of a factor of 1.33, against a bar of 1.22 and 1.58 for predicting no change", "least_change_taken_as_resolved": "34%"}}}, "no_result": "In r²SCAN at 0 K this ordered structure is unstable against a strain, so it has no modulus. The real compound may still be stable.", "run_times": ["r²SCAN relaxation of the cell, 2 runs (5 atoms): 41 to 131 s each on 4 vCPUs (AMD EPYC).", "r²SCAN relaxation in a strained cell, 4 runs (5 atoms): 68 to 419 s each on 16 vCPUs (AMD EPYC, Intel Xeon).", "r²SCAN relaxation in a strained cell, 2 runs (5 atoms): 151 to 187 s each on 4 vCPUs (AMD EPYC)."]}